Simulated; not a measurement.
{"formula": "SrMg2V2O8", "space_group": "I4_1cd", "property": "Raman spectrum", "method": {"name": "harmonic modes at Γ, from force constants, Born charges and Raman tensors by perturbation theory in r²SCAN, with Placzek's formula for a powder's areas at 532 nm and 300 K, off resonance", "program": "The DFT code, with our own scripts for the modes, their symmetries and their areas", "known_error": "In our tests on 40 insulators, half of 110 measured Raman lines were met within 1.4%, and nine in ten within 7%; the line of largest area was the one that is measured strongest in 8 of 10 crystals (whose spectra we took from memory), and no efficiency was set against a measured one."}, "notes": ["Strongest means of largest area. Widths aren't calculated, and a narrow line may stand taller.", "Only a few kinds of bond are examined in naming a mode's motion, so it may also stretch others.", "Polar modes are given at their transverse frequencies, with only the Raman area that is scattered within about 15 cm⁻¹ of those. Their longitudinal and oblique waves scatter at other frequencies, and are left out of the lines, the total and the shares.", "Stability away from Γ wasn't calculated.", "The remaining notes are on the crystal's structure and ground state.", "In our tests on thirteen oxides of pentavalent V, the gap in r²SCAN was from 13% narrower than the measured one to 30% wider, and more often wider."], "structure": {"cell": {"a": 12.23, "c": 8.446}, "sites": [["Sr", "8a", 0, 0, 0], ["Mg", "16b", 0.1662, 0.1688, 0.2825], ["V", "16b", 0.0807, 0.2604, 0.9129], ["O", "16b", 0.001, 0.1723, 0.3165], ["O", "16b", 0.0024, 0.3538, 0.5032], ["O", "16b", 0.157, 0.1821, 0.043], ["O", "16b", 0.16, 0.3305, 0.7763]], "relaxed_in": "r²SCAN", "starting_structure": "a calculated one from the Materials Cloud three-dimensional crystals database, as copied in the data set Massive Atomic Diversity"}, "values": {"lines_allowed_by_symmetry": 95, "strongest_line_cm-1": 901, "strongest_line_percent_of_area": 22, "strongest_line_efficiency_1e-9_per_cm_per_sr": 120, "total_efficiency_1e-9_per_cm_per_sr": 550, "lines": [{"frequency_cm-1": 56, "symmetry": "A1", "area_percent_of_strongest": 1, "kinetic_energy_and_motion": "Sr 46%, O 26%, V 26%"}, {"frequency_cm-1": 75, "symmetry": "B1", "area_percent_of_strongest": "<1", "kinetic_energy_and_motion": "Sr 98%"}, {"frequency_cm-1": 76, "symmetry": "E", "area_percent_of_strongest": 12, "kinetic_energy_and_motion": "Sr 83%"}, {"frequency_cm-1": 86, "symmetry": "B2", "area_percent_of_strongest": "<1", "kinetic_energy_and_motion": "Sr 73%, O 16%"}, {"frequency_cm-1": 89, "symmetry": "E", "area_percent_of_strongest": "<1", "kinetic_energy_and_motion": "Sr 91%"}, {"frequency_cm-1": 103, "symmetry": "E", "area_percent_of_strongest": 4, "kinetic_energy_and_motion": "Sr 69%, O 17%"}, {"frequency_cm-1": 108, "symmetry": "E", "area_percent_of_strongest": "<1", "kinetic_energy_and_motion": "Sr 89%"}, {"frequency_cm-1": 118, "symmetry": "A1", "area_percent_of_strongest": "<1", "kinetic_energy_and_motion": "O 44%, Sr 27%, V 24%; shifts VO₄ groups"}, {"frequency_cm-1": 136, "symmetry": "B2", "area_percent_of_strongest": 1, "kinetic_energy_and_motion": "O 55%, V 27%"}, {"frequency_cm-1": 141, "symmetry": "E", "area_percent_of_strongest": 7, "kinetic_energy_and_motion": "O 57%, V 40%; shifts VO₄ groups"}, {"frequency_cm-1": 149, "symmetry": "B2", "area_percent_of_strongest": "<1", "kinetic_energy_and_motion": "O 50%, V 31%"}, {"frequency_cm-1": 155, "symmetry": "E", "area_percent_of_strongest": "<1", "kinetic_energy_and_motion": "O 49%, V 38%; shifts VO₄ groups"}, {"frequency_cm-1": 159, "symmetry": "E", "area_percent_of_strongest": 3, "kinetic_energy_and_motion": "O 57%, V 28%; shifts VO₄ groups"}, {"frequency_cm-1": 163, "symmetry": "B1", "area_percent_of_strongest": 3, "kinetic_energy_and_motion": "O 55%, V 35%; shifts VO₄ groups"}, {"frequency_cm-1": 172, "symmetry": "B1", "area_percent_of_strongest": 3, "kinetic_energy_and_motion": "O 47%, V 36%, Mg 18%; shifts VO₄ groups"}, {"frequency_cm-1": 174, "symmetry": "A1", "area_percent_of_strongest": "<1", "kinetic_energy_and_motion": "O 63%, Mg 31%; turns VO₄ groups"}, {"frequency_cm-1": 175, "symmetry": "B2", "area_percent_of_strongest": "<1", "kinetic_energy_and_motion": "O 76%, V 22%"}, {"frequency_cm-1": 183, "symmetry": "E", "area_percent_of_strongest": 1, "kinetic_energy_and_motion": "O 58%, Mg 29%"}, {"frequency_cm-1": 192, "symmetry": "E", "area_percent_of_strongest": "<1", "kinetic_energy_and_motion": "O 65%, V 23%"}, {"frequency_cm-1": 192, "symmetry": "A1", "area_percent_of_strongest": 4, "kinetic_energy_and_motion": "O 49%, V 36%, Mg 16%; shifts VO₄ groups"}, {"frequency_cm-1": 199, "symmetry": "B2", "area_percent_of_strongest": "<1", "kinetic_energy_and_motion": "O 53%, V 39%; shifts VO₄ groups"}, {"frequency_cm-1": 202, "symmetry": "E", "area_percent_of_strongest": "<1", "kinetic_energy_and_motion": "O 61%, V 25%"}, {"frequency_cm-1": 206, "symmetry": "B1", "area_percent_of_strongest": "<1", "kinetic_energy_and_motion": "O 79%, V 16%; turns VO₄ groups"}, {"frequency_cm-1": 210, "symmetry": "B2", "area_percent_of_strongest": 3, "kinetic_energy_and_motion": "O 55%, Mg 33%"}, {"frequency_cm-1": 213, "symmetry": "E", "area_percent_of_strongest": 2, "kinetic_energy_and_motion": "O 65%, V 24%"}, {"frequency_cm-1": 220, "symmetry": "A1", "area_percent_of_strongest": "<1", "kinetic_energy_and_motion": "O 72%, Mg 24%; turns VO₄ groups"}, {"frequency_cm-1": 221, "symmetry": "E", "area_percent_of_strongest": "<1", "kinetic_energy_and_motion": "O 74%; turns VO₄ groups"}, {"frequency_cm-1": 225, "symmetry": "B1", "area_percent_of_strongest": "<1", "kinetic_energy_and_motion": "O 56%, V 36%; shifts VO₄ groups"}, {"frequency_cm-1": 226, "symmetry": "A1", "area_percent_of_strongest": 5, "kinetic_energy_and_motion": "O 83%; turns VO₄ groups"}, {"frequency_cm-1": 229, "symmetry": "E", "area_percent_of_strongest": "<1", "kinetic_energy_and_motion": "O 64%, V 18%, Mg 17%"}, {"frequency_cm-1": 231, "symmetry": "B1", "area_percent_of_strongest": "<1", "kinetic_energy_and_motion": "Mg 49%, O 42%"}, {"frequency_cm-1": 255, "symmetry": "E", "area_percent_of_strongest": "<1", "kinetic_energy_and_motion": "O 57%, V 22%, Mg 20%"}, {"frequency_cm-1": 259, "symmetry": "E", "area_percent_of_strongest": "<1", "kinetic_energy_and_motion": "O 58%, Mg 23%, V 18%"}, {"frequency_cm-1": 273, "symmetry": "A1", "area_percent_of_strongest": "<1", "kinetic_energy_and_motion": "O 48%, Mg 44%"}, {"frequency_cm-1": 275, "symmetry": "B1", "area_percent_of_strongest": 1, "kinetic_energy_and_motion": "O 47%, V 27%, Mg 26%"}, {"frequency_cm-1": 278, "symmetry": "B2", "area_percent_of_strongest": "<1", "kinetic_energy_and_motion": "Mg 75%, O 21%"}, {"frequency_cm-1": 285, "symmetry": "B1", "area_percent_of_strongest": "<1", "kinetic_energy_and_motion": "O 68%, V 19%"}, {"frequency_cm-1": 285, "symmetry": "E", "area_percent_of_strongest": "<1", "kinetic_energy_and_motion": "O 58%, Mg 38%"}, {"frequency_cm-1": 290, "symmetry": "E", "area_percent_of_strongest": "<1", "kinetic_energy_and_motion": "Mg 49%, O 43%"}, {"frequency_cm-1": 315, "symmetry": "E", "area_percent_of_strongest": 1, "kinetic_energy_and_motion": "Mg 62%, O 29%; stretches Mg–O"}, {"frequency_cm-1": 318, "symmetry": "B1", "area_percent_of_strongest": 30, "kinetic_energy_and_motion": "O 70%, Mg 29%; bends VO₄ groups"}, {"frequency_cm-1": 327, "symmetry": "B2", "area_percent_of_strongest": 4, "kinetic_energy_and_motion": "O 61%, Mg 26%; stretches Mg–O"}, {"frequency_cm-1": 331, "symmetry": "E", "area_percent_of_strongest": 12, "kinetic_energy_and_motion": "O 65%, Mg 27%; bends VO₄ groups"}, {"frequency_cm-1": 336, "symmetry": "A1", "area_percent_of_strongest": 14, "kinetic_energy_and_motion": "O 51%, Mg 33%, V 16%"}, {"frequency_cm-1": 337, "symmetry": "B1", "area_percent_of_strongest": "<1", "kinetic_energy_and_motion": "O 74%, Mg 20%"}, {"frequency_cm-1": 340, "symmetry": "E", "area_percent_of_strongest": 2, "kinetic_energy_and_motion": "O 88%; bends VO₄ groups"}, {"frequency_cm-1": 347, "symmetry": "A1", "area_percent_of_strongest": 16, "kinetic_energy_and_motion": "O 53%, Mg 37%; stretches Mg–O"}, {"frequency_cm-1": 349, "symmetry": "B2", "area_percent_of_strongest": 1, "kinetic_energy_and_motion": "O 72%, Mg 24%; bends VO₄ groups"}, {"frequency_cm-1": 362, "symmetry": "B2", "area_percent_of_strongest": "<1", "kinetic_energy_and_motion": "O 76%"}, {"frequency_cm-1": 362, "symmetry": "E", "area_percent_of_strongest": "<1", "kinetic_energy_and_motion": "O 68%, Mg 29%"}, {"frequency_cm-1": 367, "symmetry": "A1", "area_percent_of_strongest": 26, "kinetic_energy_and_motion": "O 86%; bends VO₄ groups"}, {"frequency_cm-1": 371, "symmetry": "E", "area_percent_of_strongest": 11, "kinetic_energy_and_motion": "O 67%, Mg 28%; stretches Mg–O"}, {"frequency_cm-1": 382, "symmetry": "B1", "area_percent_of_strongest": 27, "kinetic_energy_and_motion": "O 74%, Mg 25%; bends VO₄ groups"}, {"frequency_cm-1": 382, "symmetry": "E", "area_percent_of_strongest": "<1", "kinetic_energy_and_motion": "O 62%, Mg 35%; stretches Mg–O"}, {"frequency_cm-1": 388, "symmetry": "A1", "area_percent_of_strongest": "<1", "kinetic_energy_and_motion": "O 61%, Mg 35%; stretches Mg–O"}, {"frequency_cm-1": 388, "symmetry": "E", "area_percent_of_strongest": 2, "kinetic_energy_and_motion": "O 73%; bends VO₄ groups"}, {"frequency_cm-1": 400, "symmetry": "B1", "area_percent_of_strongest": 15, "kinetic_energy_and_motion": "O 75%, Mg 23%; bends VO₄ groups"}, {"frequency_cm-1": 401, "symmetry": "B2", "area_percent_of_strongest": "<1", "kinetic_energy_and_motion": "O 85%; bends VO₄ groups"}, {"frequency_cm-1": 407, "symmetry": "A1", "area_percent_of_strongest": 1, "kinetic_energy_and_motion": "O 95%; bends VO₄ groups"}, {"frequency_cm-1": 410, "symmetry": "B1", "area_percent_of_strongest": 3, "kinetic_energy_and_motion": "O 63%, Mg 36%; stretches Mg–O"}, {"frequency_cm-1": 412, "symmetry": "E", "area_percent_of_strongest": 3, "kinetic_energy_and_motion": "O 86%; bends VO₄ groups"}, {"frequency_cm-1": 420, "symmetry": "E", "area_percent_of_strongest": "<1", "kinetic_energy_and_motion": "O 74%; bends VO₄ groups"}, {"frequency_cm-1": 423, "symmetry": "B2", "area_percent_of_strongest": 2, "kinetic_energy_and_motion": "O 92%; bends VO₄ groups"}, {"frequency_cm-1": 424, "symmetry": "A1", "area_percent_of_strongest": "<1", "kinetic_energy_and_motion": "O 51%, Mg 34%; stretches Mg–O"}, {"frequency_cm-1": 429, "symmetry": "B2", "area_percent_of_strongest": "<1", "kinetic_energy_and_motion": "O 69%, Mg 18%; bends VO₄ groups"}, {"frequency_cm-1": 432, "symmetry": "E", "area_percent_of_strongest": "<1", "kinetic_energy_and_motion": "O 73%, Mg 24%; bends VO₄ groups"}, {"frequency_cm-1": 436, "symmetry": "E", "area_percent_of_strongest": "<1", "kinetic_energy_and_motion": "O 51%, Mg 43%; stretches Mg–O"}, {"frequency_cm-1": 447, "symmetry": "B2", "area_percent_of_strongest": 4, "kinetic_energy_and_motion": "O 78%; bends VO₄ groups"}, {"frequency_cm-1": 448, "symmetry": "E", "area_percent_of_strongest": 6, "kinetic_energy_and_motion": "O 79%; bends VO₄ groups"}, {"frequency_cm-1": 458, "symmetry": "A1", "area_percent_of_strongest": 6, "kinetic_energy_and_motion": "O 85%; bends VO₄ groups"}, {"frequency_cm-1": 462, "symmetry": "B1", "area_percent_of_strongest": "<1", "kinetic_energy_and_motion": "O 66%, Mg 31%; bends VO₄ groups"}, {"frequency_cm-1": 466, "symmetry": "E", "area_percent_of_strongest": 1, "kinetic_energy_and_motion": "O 66%, Mg 28%; bends VO₄ groups"}, {"frequency_cm-1": 467, "symmetry": "B2", "area_percent_of_strongest": "<1", "kinetic_energy_and_motion": "Mg 58%, O 41%; stretches Mg–O"}, {"frequency_cm-1": 472, "symmetry": "E", "area_percent_of_strongest": "<1", "kinetic_energy_and_motion": "O 73%, Mg 16%; bends VO₄ groups"}, {"frequency_cm-1": 474, "symmetry": "B1", "area_percent_of_strongest": "<1", "kinetic_energy_and_motion": "O 82%; bends VO₄ groups"}, {"frequency_cm-1": 769, "symmetry": "B2", "area_percent_of_strongest": "<1", "kinetic_energy_and_motion": "O 65%, V 35%; stretches V–O antisymmetrically"}, {"frequency_cm-1": 778, "symmetry": "E", "area_percent_of_strongest": 8, "kinetic_energy_and_motion": "O 68%, V 32%; stretches V–O antisymmetrically"}, {"frequency_cm-1": 782, "symmetry": "B1", "area_percent_of_strongest": "<1", "kinetic_energy_and_motion": "O 65%, V 35%; stretches V–O antisymmetrically"}, {"frequency_cm-1": 784, "symmetry": "B2", "area_percent_of_strongest": "<1", "kinetic_energy_and_motion": "O 70%, V 30%; stretches V–O antisymmetrically"}, {"frequency_cm-1": 788, "symmetry": "A1", "area_percent_of_strongest": "<1", "kinetic_energy_and_motion": "O 65%, V 34%; stretches V–O antisymmetrically"}, {"frequency_cm-1": 796, "symmetry": "E", "area_percent_of_strongest": 1, "kinetic_energy_and_motion": "O 70%, V 30%; stretches V–O antisymmetrically"}, {"frequency_cm-1": 800, "symmetry": "A1", "area_percent_of_strongest": 7, "kinetic_energy_and_motion": "O 68%, V 32%; stretches V–O antisymmetrically"}, {"frequency_cm-1": 822, "symmetry": "E", "area_percent_of_strongest": "<1", "kinetic_energy_and_motion": "O 76%, V 24%; stretches V–O antisymmetrically"}, {"frequency_cm-1": 826, "symmetry": "E", "area_percent_of_strongest": 4, "kinetic_energy_and_motion": "O 69%, V 30%; stretches V–O antisymmetrically"}, {"frequency_cm-1": 830, "symmetry": "A1", "area_percent_of_strongest": 26, "kinetic_energy_and_motion": "O 76%, V 24%; stretches V–O antisymmetrically"}, {"frequency_cm-1": 837, "symmetry": "B1", "area_percent_of_strongest": "<1", "kinetic_energy_and_motion": "O 68%, V 31%; stretches V–O antisymmetrically"}, {"frequency_cm-1": 858, "symmetry": "E", "area_percent_of_strongest": "<1", "kinetic_energy_and_motion": "O 83%, V 16%; stretches V–O"}, {"frequency_cm-1": 858, "symmetry": "B1", "area_percent_of_strongest": "<1", "kinetic_energy_and_motion": "O 97%; stretches V–O symmetrically"}, {"frequency_cm-1": 862, "symmetry": "B2", "area_percent_of_strongest": 4, "kinetic_energy_and_motion": "O 92%; stretches V–O"}, {"frequency_cm-1": 866, "symmetry": "E", "area_percent_of_strongest": 1, "kinetic_energy_and_motion": "O 79%, V 20%; stretches V–O"}, {"frequency_cm-1": 901, "symmetry": "A1", "area_percent_of_strongest": 100, "kinetic_energy_and_motion": "O 90%; stretches V–O"}, {"frequency_cm-1": 909, "symmetry": "E", "area_percent_of_strongest": 2, "kinetic_energy_and_motion": "O 80%, V 19%; stretches V–O"}, {"frequency_cm-1": 913, "symmetry": "E", "area_percent_of_strongest": 35, "kinetic_energy_and_motion": "O 79%, V 20%; stretches V–O"}, {"frequency_cm-1": 919, "symmetry": "B2", "area_percent_of_strongest": 20, "kinetic_energy_and_motion": "O 74%, V 25%; stretches V–O antisymmetrically"}, {"frequency_cm-1": 935, "symmetry": "B1", "area_percent_of_strongest": "<1", "kinetic_energy_and_motion": "O 72%, V 28%; stretches V–O antisymmetrically"}], "optical_modes_by_where_symmetry_allows_them": {"Raman": "19B1 + 19B2", "Raman and infrared": "18A1 + 39E", "neither Raman nor infrared": "19A2"}, "mean_electronic_permittivity": 3.55}, "ground_state": {"method": "r²SCAN", "program": "dft", "energy_above_hull_meV_per_atom": 0, "magnetic_order": "none"}, "notes_on_the_results": {"notes": ["In the vibration at 901 cm⁻¹, with the largest move of an atom taken as 0.1 Å, the first-order changes of length include +0.02 to +0.12 Å for V–O (1.68 to 1.73 Å long, and changing most at 1.68), −0.07 to −0.01 Å for Mg–O (2.03 to 2.14 Å long, and changing most at 2.04) and −0.05 to 0.00 Å for Sr–O (2.62 to 2.96 Å long, and changing most at 2.75).", "For the three strongest lines, the sites with at least 15% of the kinetic energy are: O1 (56%) and O2 (23%) in the A1 line at 901 cm⁻¹; O1 (51%) and V (20%) in the E line at 913 cm⁻¹; O4 (32%) and Mg (29%) in the B1 line at 318 cm⁻¹. An element's sites are numbered in the structure's order."]}, "run_times": {"this_property": ["r²SCAN DFPT Γ-point phonons, permittivity and Born charges with their ground state (52 atoms, 3×3×3 k-mesh, further k-points of its own for the field's response): 4.2 min on 16 vCPUs (AMD EPYC).", "r²SCAN DFPT Raman tensors and χ⁽²⁾ with their ground state (52 atoms, 2×2×2 k-mesh, further k-points of its own for the field's response): 2.1 min on 16 vCPUs (Intel Xeon).", "Together these used 1.7 vCPU-hours."]}}